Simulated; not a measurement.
{"formula": "CdGeAs2", "space_group": "I-42d", "property": "surface energy and band edges", "of": {"face": "(0 0 1)", "terminations": ["CdGe, with 2 As at 1.41 Å beneath it as cut", "2 As, with CdGe at 1.41 Å beneath it as cut"]}, "method": {"name": "r²SCAN+rVV10 on a slab", "program": "dft"}, "notes": ["The cut breaks 5.6 Cd–As (2.63 Å) and 5.6 Ge–As (2.44 Å) bonds per nm², for the two new faces together.", "The slab's two sides differ, so its energy and stress are their means, and any pair of numbers is in the order of the terminations.", "The slab is bare and stoichiometric. A learned potential (PET-OMat) chose its cut."], "caution": "Some of these results are doubtful; see the notes after them.", "values": {"mean_surface_energy_J_per_m2": null, "ionisation_energy_eV": null, "electron_affinity_eV": null}, "structure": {"cell": {"a": 5.956, "c": 11.243}, "sites": [["Cd", "4a", 0, 0, 0], ["Ge", "4b", 0, 0, 0.5], ["As", "8d", 0.2784, 0.25, 0.125]], "relaxed_in": "r²SCAN+rVV10", "starting_structure": "a calculated one from the Materials Project", "slab": {"atoms": 64, "thickness_A": 22.5, "surface_cell": {"a": 8.42, "b": 8.42, "gamma": 90.0}}}, "ground_state": {"method": "r²SCAN+rVV10", "program": "dft", "energy_above_hull_meV_per_atom": 0, "magnetic_order": "none"}, "notes_on_the_results": {"notes": ["As cut, the slab seems to have an electric field inside, from a polar cut or from charge that passes between its sides, and it wasn't relaxed. Another termination of this face needn't have one. Such a field tilts a slab's levels, and makes its energy depend on its thickness. So its figures are unreliable, and none is given as a value.", "The remaining notes are on the crystal's structure and ground state.", "In r²SCAN+rVV10, a gap as narrow as this crystal's is often half the real one, or less."], "on_the_method": {"known_error": "None applies, since it gives no value."}}, "run_times": {"this_property": ["The learned potential PET-OMat, first guess at the structure, which DFT may not use (8 atoms): 10 s on 4 vCPUs (AMD EPYC).", "The learned potential PET-OMat, screening and relaxations of candidate slabs, 3 runs (at most 128 atoms): from 58 s (1 face) to 4.1 min (13 faces) on 16 vCPUs, summing to 6.8 min.", "r²SCAN+rVV10 relaxation in a fixed cell, 7 runs (cell with vacuum): from 3.1 min (24 atoms, 16 k-points, 5 steps) to 57 min (48 atoms, 12 k-points, 25 steps) on 16 vCPUs, summing to 2.5 h.", "r²SCAN+rVV10 single point, 18 runs: from 49 s (16 atoms, 90 k-points) to 9.0 min (64 atoms, 16 k-points, cell with vacuum) on 16 vCPUs, summing to 53 min.", "r²SCAN+rVV10 single point, 5 runs: from 24 s (8 atoms, 128 k-points) to 83 s (24 atoms, 9 k-points, cell with vacuum) on 4 vCPUs (AMD EPYC), summing to 4.7 min.", "r²SCAN+rVV10 single point, 2 runs (64 atoms, cell with vacuum): 17 min (40 k-points) and 17 min (49 k-points) on 32 vCPUs.", "r²SCAN+rVV10 single point with band energies, 3 runs (cell with vacuum): from 3.0 min (40 atoms, 16 k-points, bands at 20 k-points) to 13 min (64 atoms, 12 k-points, bands at 17 k-points) on 16 vCPUs (AMD EPYC), summing to 24 min.", "r²SCAN+rVV10 single point with band energies, 2 runs (8 atoms, bands at 1 k-point): 31 s (75 k-points) and 33 s (5×5×5 k-mesh) on 4 vCPUs (AMD EPYC).", "HSE06 single point, 2 runs: 37 s (8 atoms, 75 k-points) and 3.8 min (24 atoms, 9 k-points, cell with vacuum) on 16 vCPUs (AMD EPYC).", "HSE06 single point, 2 runs (48 atoms, 6 k-points, cell with vacuum): 21 to 54 min each on 32 vCPUs (AMD EPYC).", "HSE06 single point with band energies (8 atoms, 75 k-points, bands at 3 k-points): 52 s on 16 vCPUs (AMD EPYC).", "Together these used 123 vCPU-hours.", "These runs were for 6 cuts of its faces together."]}}